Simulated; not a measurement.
{"material": "amorphous Si₈₅Ti₁₅ oxide", "family": "silicate glasses and oxynitrides", "design": {"base": "Si", "second": "Ti", "second_percent": 15, "third": null, "third_percent": 0, "fourth": null, "fourth_percent": 0, "nitrogen": 0}, "nominal_atomic_percent": {"O": 66.67, "Si": 28.33, "Ti": 5.0}, "method": "One cell of this glass, which learned potentials quenched from the melt and DFT then relaxed. One cell's values scatter about the glass's. Springs kept the hot anions from pairing. So fast a quench leaves more disorder than a real glass has, and the composition may really crystallise or unmix. VASP then calculated the cells in r²SCAN+rVV10 at one k-point, without spin. A learned potential proposes how the ions follow a strain or a field, and directions in which it slides are pinned. That can leave one cell's modulus a fifth too high. The moduli are Voigt's averages, an upper bound. Neighbours are counted within 1.32 times the cation's usual distance to its three nearest anions, and their means are over the cations. The mean bond length averages each kind of bond's median. The formation energy is from the elements' crystals and molecules, with no correction. The electrons' responses are plain r²SCAN's. The spectrum is of independent electrons on a finer mesh, with the empty bands raised by HSE06's shift. Tauc's line is fitted where α is 30,000 to 100,000 per cm, and no gap is given where it ends well below the cells' lowest transitions. The index is at 633 nm, from ε∞ in a finite field, with that spectrum's dispersion.", "check_against_measurements": {"summary": "Against measurements on dense films and bulk glasses of oxides and oxynitrides, this method's mean error, and its root-mean-square error in a change, were: density 1% low and 5% (45 cases); Young's modulus 18% low and 21% (29 cases); index 1% high and 3% (34 cases); dielectric constant κ 3% low and 37% (76 cases); Tauc gap 13% low and 23% (31 cases, and 1 with no value). Over amorphous materials of all sorts, they were 1% high and 2% for 50 bond lengths, and 1% high and 13% for 53 coordination numbers. No formation energy or thermal conductivity was compared.", "properties": {"density": {"bar": "met", "least_change_taken_as_resolved": "12%"}, "Young's modulus": {"bar": "missed, with an error in a change of 21% (23% among films), against a bar of 11% and 64% for predicting no change", "least_change_taken_as_resolved": "26%"}, "refractive index": {"bar": "missed, with an error in a change of 4.1% among films, against a bar of 3.5% and 19% for predicting no change", "least_change_taken_as_resolved": "7%"}, "dielectric constant κ": {"bar": "missed, with an error in a change of 37% (45% among films), against a bar of 15% and 90% for predicting no change", "least_change_taken_as_resolved": "57%"}, "Tauc gap": {"bar": "missed, with an error in a change of 23%, against a bar of 9% and 39% for predicting no change", "least_change_taken_as_resolved": "26%"}, "mean bond length": {"bar": "missed, with an error in a change of 2.7% among films, against a bar of 2% and 22% for predicting no change", "least_change_taken_as_resolved": "4%"}, "mean coordination number": {"bar": "missed, with an error in a change of 13% (15% among films), against a bar of 10% and 69% for predicting no change", "least_change_taken_as_resolved": "17%"}}}, "atoms_in_the_cell": {"O": 66, "Si": 28, "Ti": 5}, "density_g_per_cm3": 2.366, "youngs_modulus_gpa": 60.966, "mean_coordination": 4.0, "mean_bond_length_angstrom": 1.651, "formation_energy_ev_per_atom": -3.01, "bulk_modulus_gpa": 42.38, "shear_modulus_gpa": 24.188, "failures": [], "structure_from_the_learned_potential": {"cubic_cell_side_angstrom": 11.339, "positions_angstrom": {"O": [[10.193, 0.853, 1.673], [4.079, 3.038, 2.776], [1.384, 4.641, 10.117], [2.112, 4.27, 7.46], [6.016, 4.031, 8.501], [1.634, 7.263, 3.435], [7.165, 11.198, 8.025], [7.024, 10.385, 4.457], [6.386, 7.449, 2.327], [1.338, 2.559, 5.613], [10.919, 5.606, 3.977], [5.91, 4.88, 1.805], [1.247, 1.823, 8.545], [6.381, 1.617, 5.766], [0.061, 6.739, 6.246], [1.82, 10.824, 9.285], [8.872, 10.073, 6.29], [8.965, 6.05, 5.77], [5.399, 9.785, 2.445], [2.506, 7.61, 5.929], [8.181, 7.153, 9.865], [1.632, 6.584, 8.316], [9.16, 9.95, 9.084], [4.067, 0.083, 5.771], [1.454, 11.332, 5.897], [5.37, 0.804, 3.427], [10.692, 3.067, 0.291], [10.634, 4.184, 6.248], [11.204, 9.374, 10.5], [2.786, 0.822, 3.565], [10.305, 1.633, 6.858], [4.08, 7.854, 1.214], [7.301, 2.059, 9.392], [3.746, 10.321, 11.231], [4.206, 7.799, 3.848], [7.875, 5.772, 3.457], [3.345, 1.414, 10.132], [4.227, 1.1, 1.177], [4.034, 2.711, 5.886], [5.865, 8.516, 10.187], [6.465, 6.809, 5.434], [3.759, 5.254, 9.239], [9.464, 10.389, 3.49], [2.714, 8.187, 10.001], [5.722, 0.345, 10.318], [7.332, 8.617, 7.875], [6.61, 3.116, 3.542], [9.189, 10.013, 0.648], [8.499, 8.213, 4.428], [5.056, 1.286, 7.939], [1.042, 1.177, 11.248], [6.679, 4.252, 5.852], [2.063, 4.857, 4.333], [2.534, 9.671, 4.274], [8.087, 4.513, 10.074], [4.858, 5.055, 4.174], [10.06, 0.582, 10.448], [5.958, 6.573, 8.546], [0.838, 8.85, 7.639], [8.073, 6.034, 0.869], [4.534, 5.424, 6.735], [0.938, 5.224, 1.789], [8.592, 3.535, 7.714], [8.674, 2.734, 5.177], [7.549, 0.074, 2.1], [10.268, 5.784, 10.895]], "Si": [[6.301, 0.888, 8.906], [4.291, 0.483, 11.05], [4.05, 1.414, 2.731], [2.191, 5.15, 8.811], [7.944, 6.752, 4.757], [10.497, 5.627, 5.54], [7.056, 6.013, 2.078], [8.658, 5.873, 10.727], [2.692, 8.068, 4.373], [4.989, 8.219, 2.496], [1.086, 5.716, 3.343], [5.343, 3.996, 3.037], [7.081, 2.892, 5.068], [10.81, 1.449, 0.273], [9.863, 10.291, 10.504], [2.71, 11.159, 4.879], [1.281, 7.443, 6.987], [6.849, 7.753, 9.151], [8.186, 9.987, 7.785], [9.123, 10.984, 1.985], [5.055, 5.296, 8.294], [7.518, 3.568, 8.908], [5.628, 5.431, 5.537], [1.818, 1.02, 9.818], [4.871, 1.391, 6.332], [9.541, 3.016, 6.522], [8.515, 9.799, 4.709], [6.35, 10.926, 3.089]], "Ti": [[0.759, 1.394, 6.825], [4.176, 8.63, 10.924], [2.578, 3.824, 5.769], [0.214, 4.679, 0.176], [1.28, 9.148, 9.386]]}}, "structure_relaxed_by_dft": {"cubic_cell_side_angstrom": 11.348, "positions_angstrom": {"O": [[10.241, 0.83, 1.696], [3.94, 3.089, 2.926], [1.292, 4.593, 10.036], [2.103, 4.191, 7.382], [6.237, 4.14, 8.58], [1.773, 7.246, 3.365], [6.95, 11.015, 8.134], [6.974, 10.454, 4.444], [6.472, 7.511, 2.123], [1.364, 2.423, 5.562], [10.941, 5.793, 3.884], [5.671, 5.02, 1.967], [1.103, 1.869, 8.494], [6.384, 1.596, 5.744], [0.222, 6.577, 6.301], [1.798, 10.9, 9.131], [8.724, 10.034, 6.359], [9.062, 6.122, 5.754], [5.45, 9.837, 2.369], [2.635, 7.54, 5.867], [8.11, 7.081, 10.078], [1.935, 6.512, 8.285], [9.065, 9.934, 9.148], [4.068, 0.098, 5.778], [1.45, 11.22, 5.886], [5.339, 0.852, 3.327], [10.702, 3.062, 0.308], [10.683, 4.12, 5.969], [11.221, 9.442, 10.439], [2.757, 0.786, 3.576], [10.297, 1.572, 6.668], [4.09, 7.966, 1.136], [7.46, 1.996, 9.179], [3.735, 10.494, 11.202], [4.345, 7.788, 3.759], [7.782, 5.805, 3.504], [3.255, 1.524, 10.052], [4.043, 1.308, 1.151], [4.054, 2.734, 5.876], [5.976, 8.8, 10.309], [6.501, 6.8, 5.555], [3.766, 4.865, 9.325], [9.436, 10.419, 3.553], [2.782, 8.326, 9.935], [5.69, 0.645, 10.39], [7.317, 8.441, 7.993], [6.484, 3.196, 3.574], [9.224, 10.0, 0.696], [8.413, 8.251, 4.424], [5.063, 1.358, 7.937], [0.993, 1.139, 11.187], [6.689, 4.231, 5.918], [1.974, 4.809, 4.291], [2.662, 9.634, 4.259], [8.386, 4.405, 10.008], [4.741, 5.065, 4.415], [9.983, 0.587, 10.48], [5.698, 6.625, 9.106], [0.94, 8.736, 7.616], [7.977, 5.654, 0.911], [4.656, 5.526, 6.976], [1.01, 5.208, 1.736], [8.736, 3.558, 7.586], [8.636, 2.727, 5.05], [7.586, 0.131, 2.1], [10.288, 5.851, 11.065]], "Si": [[6.291, 0.916, 8.908], [4.213, 0.677, 11.042], [3.97, 1.47, 2.738], [2.237, 5.0, 8.78], [7.943, 6.772, 4.804], [10.575, 5.649, 5.46], [6.986, 5.985, 2.103], [8.683, 5.764, 10.824], [2.831, 8.031, 4.32], [5.069, 8.266, 2.388], [1.115, 5.747, 3.277], [5.18, 4.08, 3.185], [7.042, 2.904, 5.057], [10.794, 1.438, 0.273], [9.836, 10.294, 10.532], [2.726, 11.12, 4.88], [1.456, 7.338, 6.978], [6.807, 7.761, 9.379], [8.063, 9.884, 7.864], [9.149, 10.994, 2.023], [5.101, 5.262, 8.524], [7.718, 3.541, 8.829], [5.642, 5.44, 5.71], [1.744, 1.064, 9.737], [4.872, 1.408, 6.328], [9.587, 2.99, 6.339], [8.441, 9.829, 4.744], [6.353, 10.994, 3.047]], "Ti": [[0.729, 1.291, 6.775], [4.216, 8.81, 10.894], [2.531, 3.748, 5.69], [0.221, 4.664, 0.163], [1.306, 9.209, 9.333]]}}, "run_times": ["melt and quench on the learned potential PET-MAD-S 1.6 (with VASP's single points, to correct its pressure), 6 runs (99 atoms): 6,055 to 6,686 s each on 4 vCPUs (AMD EPYC).", "r²SCAN+rVV10 relaxation in VASP, 6 runs (99 atoms): 630 to 1,566 s each on 16 vCPUs (AMD EPYC).", "r²SCAN response to a field in VASP, 4 runs (99 atoms): 742 to 2,095 s each on 16 vCPUs (AMD EPYC, Intel Xeon).", "r²SCAN+rVV10 force constants in VASP, 4 runs (99 atoms): 729 to 993 s each on 16 vCPUs (AMD EPYC).", "r²SCAN+rVV10 elastic constants in VASP, 6 runs (99 atoms): 764 to 1,370 s each on 16 vCPUs (AMD EPYC, Intel Xeon).", "HSE06 levels in VASP, 4 runs (99 atoms): 142 to 205 s each on 16 vCPUs (AMD EPYC, Intel Xeon).", "r²SCAN optical spectrum in VASP, 4 runs (99 atoms): 372 to 1,144 s each on 16 vCPUs (AMD EPYC, Intel Xeon).", "r²SCAN response to a field in VASP (again, by damped steps, as the Born charges had missed their sum rule), 2 runs (99 atoms): 1,300 to 2,540 s each on 16 vCPUs (AMD EPYC, Intel Xeon)."]}